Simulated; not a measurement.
{"formula": "BeAlSiO4(OH)", "space_group": "P2_1/c", "property": "the elastic constants, and the bulk, shear and Young's moduli, in HSE06", "method": {"name": "small strains in HSE06, starting from the crystal as relaxed in HSE06", "program": "dft", "run_in": "HSE06", "as_run": ["The DFT code strained the relaxed crystal in HSE06. Its stresses are corrected for a coarse k-mesh by runs of r²SCAN."], "in_general": "The crystal is relaxed in HSE06, with D3 dispersion if its ground state is in HSE06+D3 or has layers, chains or molecules, and strained slightly along each independent direction, in its magnetic order. Each cell's atoms are relaxed on a coarse k-mesh, and r²SCAN's change of stress on a fine one corrects for that, except in magnetic, correlated or nearly gapless insulators. The moduli are Hill's means at 0 K. The DFT code relaxes the crystal and each strained cell's atoms, and gives the stresses. Our own scripts combine them and fit the constants."}, "notes": ["The DFT code strained the relaxed crystal in HSE06. Its stresses are corrected for a coarse k-mesh by runs of r²SCAN."], "values": {"bulk_modulus_in_HSE06_in_GPa": 157, "shear_modulus_in_HSE06_in_GPa": 100, "Young's_modulus_in_HSE06_in_GPa": 247}, "structure": {"cell": {"a": 4.631, "b": 14.339, "c": 4.777, "beta": 100.28}, "sites": [["Be", "4e", 0.0429, 0.1989, 0.3261], ["Al", "4e", 0.4578, 0.5549, 0.2489], ["H", "4e", 0.5113, 0.2039, 0.4751], ["Si", "4e", 0.0368, 0.6005, 0.6767], ["O", "4e", 0.025, 0.7001, 0.8431], ["O", "4e", 0.1527, 0.6233, 0.3793], ["O", "4e", 0.2644, 0.533, 0.8816], ["O", "4e", 0.2874, 0.0527, 0.8997], ["O", "4e", 0.3775, 0.1676, 0.3407]], "relaxed_in": "HSE06", "starting_structure": "a measured one from the Crystallography Open Database"}, "notes_on_the_results": {"notes": ["Elastic constants in GPa (atoms relaxed under strains of about 1%, x along a and y in the plane of a and b): C₁₁ = 292, C₁₂ = 86.3, C₁₃ = 104, C₂₂ = 265, C₂₃ = 83.0, C₃₃ = 324, C₄₄ = 108, C₅₅ = 113, C₆₆ = 83.1, C₁₅ = 16.0, C₂₅ = 16.2, C₃₅ = −10.4, C₄₆ = 13.3.", "A polycrystal, by Hill's mean: bulk modulus 157 GPa, shear modulus 99.8 GPa, Young's modulus 247 GPa, Poisson's ratio 0.24.", "Held at HSE06's lattice and not its own, and with its atoms relaxed, r²SCAN gives a bulk modulus of 157 GPa and a shear modulus of 100 GPa."]}, "run_times": {"this_calculation": ["r²SCAN relaxation in a fixed cell for the elastic constants, 9 runs (36 atoms, 72 k-points): from 14 s to 59 s (both of those: 5 steps) on 16 vCPUs, summing to 4.4 min.", "HSE06 relaxation in a fixed cell for the elastic constants, 8 runs (36 atoms, 12 k-points, 3 steps): 11 to 35 s each on 16 vCPUs, summing to 2.4 min.", "r²SCAN single point for the elastic constants, 8 runs (36 atoms, 12 k-points): 14 to 15 s each on 4 vCPUs (Intel Xeon), summing to 2.0 min.", "r²SCAN single point for the elastic constants, 8 runs (36 atoms, 72 k-points): 6 to 16 s each on 16 vCPUs, summing to 73 s.", "Together these used 2.3 vCPU-hours."]}}